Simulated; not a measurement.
{"formula": "LaScAg2", "space_group": "P4/mmm", "property": "orbital make-up of the electronic states", "method": {"name": "r²SCAN, with Löwdin's projections of the states", "program": "our DFT code", "known_error": "In our tests on 61 crystals, our DFT code and VASP agreed within 0.05 eV on a centre and 1 point on a share nine times in ten, but another choice of orbitals often changes a share by 10 to 60% of itself, and typically moves a centre by 0.1 eV, or by 0.3 for an early metal's d and 0.7 for a metal's p."}, "notes": ["Our DFT code projects the states on free atoms' orbitals, made orthogonal by Löwdin's method, and our own script averages over energy, so counts and shares are approximate.", "A shell's centre is the mean energy of the middle 80% of its filled states, over all its element's atoms, and its marks are the means around their 10% and 90% points. Its count includes its share of the bonds, so a formally empty shell has one too.", "Energies are from the Fermi level, and states are counted down to −12 eV, or −17 for La 5d and Sc 3d. A shell may have gaps between its marks, so its centre is a mean and needn't be a level. Weight in a distant band can pull a mark far out, and the centre too.", "Densities of states are of both spins, and are converged to about 5%, except beside narrow peaks and in dips. Those at the Fermi level are averaged over about 0.1 eV, so beside a steep edge they take in its tail.", "The rest of the states lies in shells that aren't named, such as most elements' outer s, or in no orbital, as between the atoms. Most metals' empty p shells aren't projected on, so their neighbours' counts and shares take in part of that weight.", "The d shells of La and Sc are wide enough to take in part of the neighbours' states, so their weight in the filled states and at the Fermi level can be too high.", "The f shell of La is empty in the free atom, so its count is mixed in from other states, and its weight in the filled states and at the Fermi level depends much on the projection."], "values": {"filled_shells": {"La 5d": {"electrons_per_atom": 2.4, "centre_eV": -1.49, "lower_mark_eV": -4.7, "upper_mark_eV": -0.2}, "La 4f": {"electrons_per_atom": 0.1, "centre_eV": -1.25, "lower_mark_eV": -5.0, "upper_mark_eV": -0.1}, "Sc 3d": {"electrons_per_atom": 1.8, "centre_eV": -1.77, "lower_mark_eV": -5.4, "upper_mark_eV": -0.2}, "Ag 4d": {"electrons_per_atom": 9.7, "centre_eV": -5.21, "lower_mark_eV": -5.7, "upper_mark_eV": -4.6}}, "states_at_the_fermi_level_per_eV_per_atom": 0.81, "mean_states_per_eV_per_atom_in_ranges_from_the_fermi_level": {"−1.5 to 0 eV": 0.63, "−0.3 to 0 eV": 0.87, "0 to 0.3 eV": 0.83, "0 to 1.5 eV": 1.12}, "shares_at_the_fermi_level_percent": {"La 5d": 41, "Sc 3d": 28, "La 4f": 4, "Ag 4d": 4, "the rest": 24}, "states_at_the_fermi_level_per_eV_per_atom_of_its_element": {"La 5d": 1.31, "La 4f": 0.13, "Sc 3d": 0.89, "Ag 4d": 0.06}}, "structure": {"cell": {"a": 3.497, "c": 7.619}, "sites": [["La", "1a", 0, 0, 0], ["Sc", "1b", 0, 0, 0.5], ["Ag", "2h", 0.5, 0.5, 0.2967]], "relaxed_in": "r²SCAN", "starting_structure": "a calculated one from the Alexandria database"}, "ground_state": {"method": "r²SCAN", "program": "our DFT code", "energy_above_hull_meV_per_atom": 19, "magnetic_order": "none"}, "notes_on_the_results": {"notes": ["Within 1.5 eV of the Fermi level the density of states, per eV and atom and averaged over about 0.1 eV, is highest (1.95) at the upper end of that range. Within 1.5 eV of the Fermi level it is lowest (0.19) at the lower end of that range."]}, "run_times": {"this_property": ["Our DFT code, r²SCAN single point with density of states (4 atoms, 500 k-points, 3,249-point k-mesh for the density of states): 21 s on 4 vCPUs (AMD EPYC)."]}}